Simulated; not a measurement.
{"material": "amorphous Hf₀.₇Sr₀.₃O₁.₀₃N₀.₄₄ on GaN", "family": "amorphous insulators on GaN and silicon carbide", "design": {"channel": "GaN", "host": "Hf", "guest": "Sr", "share": 0.3, "nitrogen": 0.3}, "what": "one periodic stack of amorphous Hf₀.₇Sr₀.₃O₁.₀₃N₀.₄₄ and GaN(0001), with two interfaces", "formula": "Ga120Hf31Sr13H18N142O51", "method": "Quenched from the melt with the learned potential PET-MAD, and partly relaxed in r²SCAN with the channel's inner planes held. The barriers use this stack's line-up, HSE06 edges for the channel, and dielectric-dependent PBE0 edges for the vibrating glass. The channel is two mirrored halves, whose backs are capped with hydrogen and face each other across a gap.", "check_against_measurements": {"summary": "Barriers for holes were compared with 18 photoemission values from three groups, mostly of simple oxides on GaN. A change of insulator within one group's values was 0.63 eV off, against 1.03 eV for predicting no change, but among the metal oxides alone it was hardly better than predicting no change. Barriers for electrons failed the same check (1.6 eV off, no better than no change), and oxynitrides, the interface's own dipole and the other properties are unchecked.", "properties": {"barrier for holes": {"bar": "missed, with an error in a change of 0.63 eV, where 0.5 was allowed and predicting no change gives 1.03", "least_change_taken_as_resolved": "0.65 eV"}}, "failed": {"barrier for electrons": "an error in a change of 1.63 eV, against a bar of 0.50 and 1.60 for predicting no change"}}, "known_limit": "Against 12 measured cases on GaN and SiC, ten of this method's conduction edges were within about 0.8 eV, as often high as low. MgO's was about 3 eV too low, and that of an oxide of Al and Ti 1.5 eV too high. So a change in the barrier for electrons between insulators was no better than predicting none.", "caveats": ["By our own rule, a cell is partly crystallised if its cations' strongest Bragg peak is over half a perfect crystal's. Glassy ones have 0.15 to 0.4 of it, and some lie between.", "The hybrid's gaps of these glasses can miss those of real films by about 2 eV either way. Silica's is 9.9 eV against a measured 8.9 (Afanas'ev and Stesmans, 2000), and MgO's barriers on GaN are 2.3 eV for holes and 0.1 for electrons, against a measured 1.2 and 2.8 (Supardan and colleagues, 2019)."], "against_photoemission": "This very pair wasn't compared. In the check's HfO₂ on GaN, the barrier for holes is 0.31 eV above the median of 2 series of measurements (whose values span 1.3 eV). Nitrogen moves the valence edge, and this design may miss by another amount.", "quench_ps": 13.8, "partly_crystallised": false, "strongest_bragg_peak_of_the_cations": 0.317, "barriers_ev": {"electrons": 2.648, "holes": -1.526}, "r2scan_gap_at_one_k_point_ev": 0.215, "largest_force_left_ev_angstrom": 0.09, "structure_from_learned_potential": {"lattice_angstrom": [[9.567, 5.524, 0.0], [-9.567, 5.524, 0.0], [0.0, 0.0, 47.42]], "sites_fractional": [["Ga", 0.992, 0.4979, 0.595], ["Ga", 0.1713, 0.8385, 0.5935], ["Ga", 0.9948, 0.9946, 0.5937], ["Ga", 0.1557, 0.3234, 0.5931], ["Ga", 0.3265, 0.6627, 0.5845], ["Ga", 0.3367, 0.1732, 0.5921], ["Ga", 0.4947, 0.505, 0.5942], ["Ga", 0.6691, 0.8396, 0.5805], ["Ga", 0.5005, 0.0066, 0.5944], ["Ga", 0.6671, 0.3348, 0.5808], ["Ga", 0.8292, 0.6659, 0.5928], ["Ga", 0.8299, 0.1698, 0.5953], ["N", 0.162, 0.6672, 0.579], ["N", 0.337, 0.0053, 0.5786], ["N", 0.1645, 0.1609, 0.5788], ["N", 0.3255, 0.4944, 0.5787], ["N", 0.4963, 0.8352, 0.5796], ["N", 0.5007, 0.342, 0.5779], ["N", 0.6614, 0.6673, 0.5775], ["N", 0.8358, 0.0071, 0.5773], ["N", 0.665, 0.1652, 0.5779], ["N", 0.8322, 0.5044, 0.5766], ["N", 0.9996, 0.8308, 0.5795], ["N", 0.9951, 0.3332, 0.5792], ["Ga", 0.1628, 0.6665, 0.5368], ["Ga", 0.3334, 0.0007, 0.5375], ["Ga", 0.1661, 0.1654, 0.5375], ["Ga", 0.332, 0.4967, 0.5366], ["Ga", 0.4981, 0.8348, 0.5352], ["Ga", 0.4971, 0.3338, 0.5359], ["Ga", 0.6664, 0.6631, 0.536], ["Ga", 0.8384, 0.0052, 0.5359], ["Ga", 0.6672, 0.1636, 0.5361], ["Ga", 0.8366, 0.5034, 0.5357], ["Ga", 0.0003, 0.8337, 0.5378], ["Ga", 0.9993, 0.3337, 0.5381], ["N", 0.0, 0.5, 0.5234], ["N", 0.1667, 0.8333, 0.5234], ["N", 0.0, 0.0, 0.5234], ["N", 0.1667, 0.3333, 0.5234], ["N", 0.3333, 0.6667, 0.5234], ["N", 0.3333, 0.1667, 0.5234], ["N", 0.5, 0.5, 0.5234], ["N", 0.6667, 0.8333, 0.5234], ["N", 0.5, 0.0, 0.5234], ["N", 0.6667, 0.3333, 0.5234], ["N", 0.8333, 0.6667, 0.5234], ["N", 0.8333, 0.1667, 0.5234], ["Ga", 0.0, 0.5, 0.4821], ["Ga", 0.1667, 0.8333, 0.4821], ["Ga", 0.0, 0.0, 0.4821], ["Ga", 0.1667, 0.3333, 0.4821], ["Ga", 0.3333, 0.6667, 0.4821], ["Ga", 0.3333, 0.1667, 0.4821], ["Ga", 0.5, 0.5, 0.4821], ["Ga", 0.6667, 0.8333, 0.4821], ["Ga", 0.5, 0.0, 0.4821], ["Ga", 0.6667, 0.3333, 0.4821], ["Ga", 0.8333, 0.6667, 0.4821], ["Ga", 0.8333, 0.1667, 0.4821], ["N", 0.1667, 0.6667, 0.4686], ["N", 0.3333, 1.0, 0.4686], ["N", 0.1667, 0.1667, 0.4686], ["N", 0.3333, 0.5, 0.4686], ["N", 0.5, 0.8333, 0.4686], ["N", 0.5, 0.3333, 0.4686], ["N", 0.6667, 0.6667, 0.4686], ["N", 0.8333, 1.0, 0.4686], ["N", 0.6667, 0.1667, 0.4686], ["N", 0.8333, 0.5, 0.4686], ["N", 0.0, 0.8333, 0.4686], ["N", 1.0, 0.3333, 0.4686], ["Ga", 0.1667, 0.6667, 0.4274], ["Ga", 0.3333, 1.0, 0.4274], ["Ga", 0.1667, 0.1667, 0.4274], ["Ga", 0.3333, 0.5, 0.4274], ["Ga", 0.5, 0.8333, 0.4274], ["Ga", 0.5, 0.3333, 0.4274], ["Ga", 0.6667, 0.6667, 0.4274], ["Ga", 0.8333, 1.0, 0.4274], ["Ga", 0.6667, 0.1667, 0.4274], ["Ga", 0.8333, 0.5, 0.4274], ["Ga", 0.0, 0.8333, 0.4274], ["Ga", 1.0, 0.3333, 0.4274], ["N", 0.0, 0.5, 0.4139], ["N", 0.1667, 0.8333, 0.4139], ["N", 0.0, 0.0, 0.4139], ["N", 0.1667, 0.3333, 0.4139], ["N", 0.3333, 0.6667, 0.4139], ["N", 0.3333, 0.1667, 0.4139], ["N", 0.5, 0.5, 0.4139], ["N", 0.6667, 0.8333, 0.4139], ["N", 0.5, 0.0, 0.4139], ["N", 0.6667, 0.3333, 0.4139], ["N", 0.8333, 0.6667, 0.4139], ["N", 0.8333, 0.1667, 0.4139], ["Ga", 0.0, 0.5, 0.3726], ["Ga", 0.1667, 0.8333, 0.3726], ["Ga", 0.0, 0.0, 0.3726], ["Ga", 0.1667, 0.3333, 0.3726], ["Ga", 0.3333, 0.6667, 0.3726], ["Ga", 0.3333, 0.1667, 0.3726], ["Ga", 0.5, 0.5, 0.3726], ["Ga", 0.6667, 0.8333, 0.3726], ["Ga", 0.5, 0.0, 0.3726], ["Ga", 0.6667, 0.3333, 0.3726], ["Ga", 0.8333, 0.6667, 0.3726], ["Ga", 0.8333, 0.1667, 0.3726], ["N", 0.1667, 0.6667, 0.3591], ["N", 0.3333, 1.0, 0.3591], ["N", 0.1667, 0.1667, 0.3591], ["N", 0.3333, 0.5, 0.3591], ["N", 0.5, 0.8333, 0.3591], ["N", 0.5, 0.3333, 0.3591], ["N", 0.6667, 0.6667, 0.3591], ["N", 0.8333, 1.0, 0.3591], ["N", 0.6667, 0.1667, 0.3591], ["N", 0.8333, 0.5, 0.3591], ["N", 0.0, 0.8333, 0.3591], ["N", 1.0, 0.3333, 0.3591], ["H", 0.3333, 1.0, 0.3376], ["H", 0.1667, 0.1667, 0.3376], ["H", 0.3333, 0.5, 0.3376], ["H", 0.5, 0.8333, 0.3376], ["H", 0.6667, 0.6667, 0.3376], ["H", 0.6667, 0.1667, 0.3376], ["H", 0.8333, 0.5, 0.3376], ["H", 0.0, 0.8333, 0.3376], ["H", 1.0, 0.3333, 0.3376], ["Ga", 0.0024, 0.5002, 0.0089], ["Ga", 0.1639, 0.8277, 0.0022], ["Ga", 0.0086, 0.0036, 0.9973], ["Ga", 0.172, 0.3366, 0.9995], ["Ga", 0.3357, 0.6652, 0.0024], ["Ga", 0.3393, 0.1691, 0.0027], ["Ga", 0.5011, 0.4986, 0.9996], ["Ga", 0.668, 0.8328, 0.0081], ["Ga", 0.4942, 0.9963, 0.9924], ["Ga", 0.6655, 0.3283, 0.9993], ["Ga", 0.8314, 0.666, 0.0022], ["Ga", 0.8283, 0.1586, 0.9961], ["N", 0.1697, 0.6652, 0.0161], ["N", 0.3331, 0.9961, 0.0126], ["N", 0.169, 0.1691, 0.0135], ["N", 0.336, 0.4993, 0.0143], ["N", 0.5018, 0.8377, 0.0126], ["N", 0.5065, 0.3374, 0.0145], ["N", 0.6651, 0.6645, 0.0151], ["N", 0.8391, 0.9996, 0.0124], ["N", 0.662, 0.1581, 0.0114], ["N", 0.8327, 0.4978, 0.0136], ["N", 0.9994, 0.834, 0.0138], ["N", 0.9986, 0.3288, 0.0119], ["Ga", 0.1684, 0.6682, 0.057], ["Ga", 0.3349, 0.9999, 0.0543], ["Ga", 0.1668, 0.1667, 0.0547], ["Ga", 0.3339, 0.4992, 0.0551], ["Ga", 0.499, 0.8356, 0.0551], ["Ga", 0.5014, 0.3344, 0.0552], ["Ga", 0.6656, 0.6646, 0.0563], ["Ga", 0.8369, 0.0025, 0.0549], ["Ga", 0.6652, 0.1642, 0.0531], ["Ga", 0.8306, 0.4988, 0.0559], ["Ga", 0.0002, 0.8346, 0.0549], ["Ga", 0.9997, 0.3298, 0.0551], ["N", 0.0, 0.5, 0.0683], ["N", 0.1667, 0.8333, 0.0683], ["N", 0.0, 0.0, 0.0683], ["N", 0.1667, 0.3333, 0.0683], ["N", 0.3333, 0.6667, 0.0683], ["N", 0.3333, 0.1667, 0.0683], ["N", 0.5, 0.5, 0.0683], ["N", 0.6667, 0.8333, 0.0683], ["N", 0.5, 0.0, 0.0683], ["N", 0.6667, 0.3333, 0.0683], ["N", 0.8333, 0.6667, 0.0683], ["N", 0.8333, 0.1667, 0.0683], ["Ga", 0.0, 0.5, 0.1095], ["Ga", 0.1667, 0.8333, 0.1095], ["Ga", 0.0, 0.0, 0.1095], ["Ga", 0.1667, 0.3333, 0.1095], ["Ga", 0.3333, 0.6667, 0.1095], ["Ga", 0.3333, 0.1667, 0.1095], ["Ga", 0.5, 0.5, 0.1095], ["Ga", 0.6667, 0.8333, 0.1095], ["Ga", 0.5, 0.0, 0.1095], ["Ga", 0.6667, 0.3333, 0.1095], ["Ga", 0.8333, 0.6667, 0.1095], ["Ga", 0.8333, 0.1667, 0.1095], ["N", 0.1667, 0.6667, 0.123], ["N", 0.3333, 1.0, 0.123], ["N", 0.1667, 0.1667, 0.123], ["N", 0.3333, 0.5, 0.123], ["N", 0.5, 0.8333, 0.123], ["N", 0.5, 0.3333, 0.123], ["N", 0.6667, 0.6667, 0.123], ["N", 0.8333, 1.0, 0.123], ["N", 0.6667, 0.1667, 0.123], ["N", 0.8333, 0.5, 0.123], ["N", 0.0, 0.8333, 0.123], ["N", 1.0, 0.3333, 0.123], ["Ga", 0.1667, 0.6667, 0.1643], ["Ga", 0.3333, 1.0, 0.1643], ["Ga", 0.1667, 0.1667, 0.1643], ["Ga", 0.3333, 0.5, 0.1643], ["Ga", 0.5, 0.8333, 0.1643], ["Ga", 0.5, 0.3333, 0.1643], ["Ga", 0.6667, 0.6667, 0.1643], ["Ga", 0.8333, 1.0, 0.1643], ["Ga", 0.6667, 0.1667, 0.1643], ["Ga", 0.8333, 0.5, 0.1643], ["Ga", 0.0, 0.8333, 0.1643], ["Ga", 1.0, 0.3333, 0.1643], ["N", 0.0, 0.5, 0.1778], ["N", 0.1667, 0.8333, 0.1778], ["N", 0.0, 0.0, 0.1778], ["N", 0.1667, 0.3333, 0.1778], ["N", 0.3333, 0.6667, 0.1778], ["N", 0.3333, 0.1667, 0.1778], ["N", 0.5, 0.5, 0.1778], ["N", 0.6667, 0.8333, 0.1778], ["N", 0.5, 0.0, 0.1778], ["N", 0.6667, 0.3333, 0.1778], ["N", 0.8333, 0.6667, 0.1778], ["N", 0.8333, 0.1667, 0.1778], ["Ga", 0.0, 0.5, 0.2191], ["Ga", 0.1667, 0.8333, 0.2191], ["Ga", 0.0, 0.0, 0.2191], ["Ga", 0.1667, 0.3333, 0.2191], ["Ga", 0.3333, 0.6667, 0.2191], ["Ga", 0.3333, 0.1667, 0.2191], ["Ga", 0.5, 0.5, 0.2191], ["Ga", 0.6667, 0.8333, 0.2191], ["Ga", 0.5, 0.0, 0.2191], ["Ga", 0.6667, 0.3333, 0.2191], ["Ga", 0.8333, 0.6667, 0.2191], ["Ga", 0.8333, 0.1667, 0.2191], ["N", 0.1667, 0.6667, 0.2326], ["N", 0.3333, 1.0, 0.2326], ["N", 0.1667, 0.1667, 0.2326], ["N", 0.3333, 0.5, 0.2326], ["N", 0.5, 0.8333, 0.2326], ["N", 0.5, 0.3333, 0.2326], ["N", 0.6667, 0.6667, 0.2326], ["N", 0.8333, 1.0, 0.2326], ["N", 0.6667, 0.1667, 0.2326], ["N", 0.8333, 0.5, 0.2326], ["N", 0.0, 0.8333, 0.2326], ["N", 1.0, 0.3333, 0.2326], ["H", 0.3333, 1.0, 0.2541], ["H", 0.1667, 0.1667, 0.2541], ["H", 0.3333, 0.5, 0.2541], ["H", 0.5, 0.8333, 0.2541], ["H", 0.6667, 0.6667, 0.2541], ["H", 0.6667, 0.1667, 0.2541], ["H", 0.8333, 0.5, 0.2541], ["H", 0.0, 0.8333, 0.2541], ["H", 1.0, 0.3333, 0.2541], ["Sr", 0.1057, 0.9773, 0.7234], ["N", 0.4767, 0.0963, 0.6869], ["N", 0.7158, 0.4665, 0.8114], ["Hf", 0.3195, 0.4812, 0.8211], ["N", 0.2641, 0.6371, 0.9111], ["Hf", 0.6146, 0.0894, 0.8709], ["Sr", 0.4337, 0.7162, 0.8722], ["N", 0.6776, 0.2088, 0.9063], ["Hf", 0.5174, 0.1861, 0.9342], ["O", 0.2876, 0.1657, 0.8546], ["O", 0.3731, 0.2072, 0.9645], ["O", 0.1215, 0.7621, 0.9651], ["Hf", 0.6677, 0.5878, 0.9302], ["O", 0.9006, 0.4317, 0.8662], ["Hf", 0.3383, 0.0427, 0.654], ["O", 0.5132, 0.529, 0.9615], ["Hf", 0.9502, 0.736, 0.8802], ["O", 0.4045, 0.9551, 0.8727], ["Hf", 0.6953, 0.0643, 0.7664], ["O", 0.3231, 0.8972, 0.7942], ["Hf", 0.0646, 0.4408, 0.7726], ["N", 0.4972, 0.5872, 0.7948], ["O", 0.6053, 0.2607, 0.8534], ["O", 0.1328, 0.2749, 0.6301], ["O", 0.2067, 0.8664, 0.6315], ["N", 0.0488, 0.0127, 0.9575], ["O", 0.0269, 0.43, 0.729], ["Hf", 0.7726, 0.3134, 0.8233], ["O", 0.765, 0.7779, 0.8156], ["O", 0.8336, 0.7889, 0.9152], ["N", 0.3238, 0.134, 0.9106], ["O", 0.9426, 0.9596, 0.6312], ["O", 0.1539, 0.7948, 0.7403], ["Hf", 0.3941, 0.3296, 0.882], ["Hf", 0.6649, 0.7598, 0.7739], ["Hf", 0.75, 0.9549, 0.8315], ["O", 0.9587, 0.5484, 0.7701], ["O", 0.1482, 0.0309, 0.7777], ["O", 0.2683, 0.3511, 0.9098], ["Hf", 0.2439, 0.9919, 0.8793], ["O", 0.9236, 0.7312, 0.7096], ["Sr", 0.3094, 0.3388, 0.6652], ["O", 0.0343, 0.9365, 0.8694], ["N", 0.1263, 0.8282, 0.9104], ["O", 0.5787, 0.6663, 0.7334], ["Hf", 0.9998, 0.6118, 0.7266], ["Hf", 0.9589, 0.1254, 0.6534], ["N", 0.2893, 0.6465, 0.8247], ["Hf", 0.0951, 0.5395, 0.8474], ["Sr", 0.0687, 0.7904, 0.7937], ["Hf", 0.9651, 0.4305, 0.669], ["O", 0.8156, 0.6707, 0.9638], ["N", 0.7823, 0.4598, 0.7253], ["Hf", 0.6406, 0.578, 0.8278], ["Hf", 0.9933, 0.8196, 0.9422], ["N", 0.4567, 0.4859, 0.8521], ["N", 0.6099, 0.9029, 0.8015], ["Hf", 0.7144, 0.6061, 0.7167], ["Sr", 0.8894, 0.3617, 0.9364], ["O", 0.7279, 0.7566, 0.6892], ["Hf", 0.955, 0.2198, 0.7203], ["Sr", 0.9922, 0.774, 0.6587], ["O", 0.1997, 0.3527, 0.9605], ["Sr", 0.0562, 0.1648, 0.8553], ["Sr", 0.4029, 0.1371, 0.7951], ["Hf", 0.685, 0.8828, 0.7144], ["N", 0.5354, 0.8702, 0.7489], ["O", 0.0772, 0.618, 0.6871], ["Sr", 0.6499, 0.4152, 0.6458], ["O", 0.7874, 0.6507, 0.6299], ["O", 0.5396, 0.6637, 0.917], ["O", 0.0726, 0.7165, 0.8515], ["N", 0.8044, 0.1362, 0.6341], ["Sr", 0.3519, 0.82, 0.7136], ["O", 0.2585, 0.5962, 0.7635], ["Hf", 0.2729, 0.7927, 0.9357], ["O", 0.9181, 0.2297, 0.7662], ["O", 0.3251, 0.6687, 0.9642], ["O", 0.9406, 0.0595, 0.8137], ["O", 0.5649, 0.4266, 0.6929], ["O", 0.7018, 0.152, 0.727], ["O", 0.8313, 0.1447, 0.9583], ["O", 0.5102, 0.0217, 0.633], ["O", 0.5246, 0.3089, 0.7504], ["O", 0.8513, 0.5607, 0.9138], ["O", 0.3907, 0.2102, 0.6303], ["O", 0.5539, 0.8761, 0.682], ["Sr", 0.3685, 0.4364, 0.7504], ["O", 0.9871, 0.4311, 0.8138], ["Hf", 0.7247, 0.4104, 0.8842], ["Hf", 0.3967, 0.7744, 0.7878], ["N", 0.9559, 0.4982, 0.6322], ["O", 0.6715, 0.3244, 0.9608], ["O", 0.1677, 0.4085, 0.8549], ["O", 0.1812, 0.3341, 0.792], ["N", 0.8329, 0.0572, 0.6892], ["Hf", 0.7262, 0.4321, 0.7694], ["Hf", 0.0346, 0.123, 0.7752], ["Hf", 0.3435, 0.5416, 0.9347], ["O", 0.6601, 0.921, 0.8739], ["O", 0.7559, 0.6012, 0.865], ["O", 0.4847, 0.5165, 0.6323], ["N", 0.6776, 0.2254, 0.7863], ["N", 0.77, 0.144, 0.8417], ["N", 0.4559, 0.9814, 0.9518], ["Hf", 0.6523, 0.0803, 0.6678], ["O", 0.1831, 0.046, 0.6744], ["N", 0.562, 0.3972, 0.9092], ["Sr", 0.6548, 0.7638, 0.6454], ["O", 0.7525, 0.3017, 0.6766], ["Hf", 0.221, 0.1907, 0.9409], ["Sr", 0.7188, 0.9422, 0.9256], ["Hf", 0.6097, 0.2726, 0.7132], ["N", 0.1183, 0.2098, 0.7344], ["N", 0.8241, 0.9634, 0.7519], ["O", 0.7543, 0.6367, 0.7614], ["O", 0.0545, 0.3137, 0.6795]]}, "structure_after_r2scan": {"lattice_angstrom": [[9.567, 5.524, 0.0], [-9.567, 5.524, 0.0], [0.0, 0.0, 47.42]], "sites_fractional": [["Ga", 0.9899, 0.494, 0.5947], ["Ga", 0.1694, 0.8369, 0.5936], ["Ga", 0.9952, 0.9939, 0.5936], ["Ga", 0.1547, 0.321, 0.5933], ["Ga", 0.3266, 0.6617, 0.5856], ["Ga", 0.3363, 0.1721, 0.5927], ["Ga", 0.4934, 0.5034, 0.5947], ["Ga", 0.6704, 0.8399, 0.5821], ["Ga", 0.4994, 0.0059, 0.5948], ["Ga", 0.6703, 0.3361, 0.5832], ["Ga", 0.828, 0.6644, 0.5931], ["Ga", 0.8285, 0.167, 0.5956], ["N", 0.1619, 0.6656, 0.5791], ["N", 0.3359, 0.004, 0.5786], ["N", 0.1653, 0.1597, 0.5785], ["N", 0.3244, 0.4932, 0.5786], ["N", 0.4963, 0.8346, 0.5793], ["N", 0.5019, 0.3411, 0.5783], ["N", 0.6599, 0.6667, 0.5776], ["N", 0.8362, 0.006, 0.5768], ["N", 0.664, 0.165, 0.5779], ["N", 0.8327, 0.505, 0.5761], ["N", 0.9983, 0.8293, 0.5791], ["N", 0.9942, 0.3299, 0.5787], ["Ga", 0.1631, 0.6664, 0.5373], ["Ga", 0.3333, 0.0008, 0.5379], ["Ga", 0.1662, 0.1652, 0.5378], ["Ga", 0.3316, 0.4965, 0.537], ["Ga", 0.4984, 0.8349, 0.536], ["Ga", 0.498, 0.3339, 0.5368], ["Ga", 0.6662, 0.6638, 0.5366], ["Ga", 0.8379, 0.0045, 0.5362], ["Ga", 0.6672, 0.1644, 0.5367], ["Ga", 0.8357, 0.5028, 0.5359], ["Ga", 0.0, 0.8333, 0.5381], ["Ga", 0.9992, 0.3329, 0.5383], ["N", 0.0, 0.5, 0.5234], ["N", 0.1667, 0.8333, 0.5234], ["N", 0.0, 0.0, 0.5234], ["N", 0.1667, 0.3333, 0.5234], ["N", 0.3333, 0.6667, 0.5234], ["N", 0.3333, 0.1667, 0.5234], ["N", 0.5, 0.5, 0.5234], ["N", 0.6667, 0.8333, 0.5234], ["N", 0.5, 0.0, 0.5234], ["N", 0.6667, 0.3333, 0.5234], ["N", 0.8333, 0.6667, 0.5234], ["N", 0.8333, 0.1667, 0.5234], ["Ga", 0.0, 0.5, 0.4821], ["Ga", 0.1667, 0.8333, 0.4821], ["Ga", 0.0, 0.0, 0.4821], ["Ga", 0.1667, 0.3333, 0.4821], ["Ga", 0.3333, 0.6667, 0.4821], ["Ga", 0.3333, 0.1667, 0.4821], ["Ga", 0.5, 0.5, 0.4821], ["Ga", 0.6667, 0.8333, 0.4821], ["Ga", 0.5, 0.0, 0.4821], ["Ga", 0.6667, 0.3333, 0.4821], ["Ga", 0.8333, 0.6667, 0.4821], ["Ga", 0.8333, 0.1667, 0.4821], ["N", 0.1667, 0.6667, 0.4686], ["N", 0.3333, 1.0, 0.4686], ["N", 0.1667, 0.1667, 0.4686], ["N", 0.3333, 0.5, 0.4686], ["N", 0.5, 0.8333, 0.4686], ["N", 0.5, 0.3333, 0.4686], ["N", 0.6667, 0.6667, 0.4686], ["N", 0.8333, 1.0, 0.4686], ["N", 0.6667, 0.1667, 0.4686], ["N", 0.8333, 0.5, 0.4686], ["N", 0.0, 0.8333, 0.4686], ["N", 1.0, 0.3333, 0.4686], ["Ga", 0.1667, 0.6667, 0.4274], ["Ga", 0.3333, 1.0, 0.4274], ["Ga", 0.1667, 0.1667, 0.4274], ["Ga", 0.3333, 0.5, 0.4274], ["Ga", 0.5, 0.8333, 0.4274], ["Ga", 0.5, 0.3333, 0.4274], ["Ga", 0.6667, 0.6667, 0.4274], ["Ga", 0.8333, 1.0, 0.4274], ["Ga", 0.6667, 0.1667, 0.4274], ["Ga", 0.8333, 0.5, 0.4274], ["Ga", 0.0, 0.8333, 0.4274], ["Ga", 1.0, 0.3333, 0.4274], ["N", 0.0, 0.5, 0.4139], ["N", 0.1667, 0.8333, 0.4139], ["N", 0.0, 0.0, 0.4139], ["N", 0.1667, 0.3333, 0.4139], ["N", 0.3333, 0.6667, 0.4139], ["N", 0.3333, 0.1667, 0.4139], ["N", 0.5, 0.5, 0.4139], ["N", 0.6667, 0.8333, 0.4139], ["N", 0.5, 0.0, 0.4139], ["N", 0.6667, 0.3333, 0.4139], ["N", 0.8333, 0.6667, 0.4139], ["N", 0.8333, 0.1667, 0.4139], ["Ga", 0.0, 0.5, 0.3726], ["Ga", 0.1667, 0.8333, 0.3726], ["Ga", 0.0, 0.0, 0.3726], ["Ga", 0.1667, 0.3333, 0.3726], ["Ga", 0.3333, 0.6667, 0.3726], ["Ga", 0.3333, 0.1667, 0.3726], ["Ga", 0.5, 0.5, 0.3726], ["Ga", 0.6667, 0.8333, 0.3726], ["Ga", 0.5, 0.0, 0.3726], ["Ga", 0.6667, 0.3333, 0.3726], ["Ga", 0.8333, 0.6667, 0.3726], ["Ga", 0.8333, 0.1667, 0.3726], ["N", 0.1667, 0.6667, 0.3591], ["N", 0.3333, 1.0, 0.3591], ["N", 0.1667, 0.1667, 0.3591], ["N", 0.3333, 0.5, 0.3591], ["N", 0.5, 0.8333, 0.3591], ["N", 0.5, 0.3333, 0.3591], ["N", 0.6667, 0.6667, 0.3591], ["N", 0.8333, 1.0, 0.3591], ["N", 0.6667, 0.1667, 0.3591], ["N", 0.8333, 0.5, 0.3591], ["N", 0.0, 0.8333, 0.3591], ["N", 1.0, 0.3333, 0.3591], ["H", 0.3333, 1.0, 0.3376], ["H", 0.1667, 0.1667, 0.3376], ["H", 0.3333, 0.5, 0.3376], ["H", 0.5, 0.8333, 0.3376], ["H", 0.6667, 0.6667, 0.3376], ["H", 0.6667, 0.1667, 0.3376], ["H", 0.8333, 0.5, 0.3376], ["H", 0.0, 0.8333, 0.3376], ["H", 1.0, 0.3333, 0.3376], ["Ga", 0.004, 0.5026, 0.008], ["Ga", 0.1646, 0.8278, 0.0013], ["Ga", 0.0095, 0.0037, 0.9965], ["Ga", 0.1728, 0.3368, 0.999], ["Ga", 0.3363, 0.6649, 0.0018], ["Ga", 0.3392, 0.1694, 0.002], ["Ga", 0.5015, 0.4982, 0.9991], ["Ga", 0.6685, 0.8329, 0.0074], ["Ga", 0.4943, 0.9972, 0.9917], ["Ga", 0.6654, 0.3285, 0.9985], ["Ga", 0.8323, 0.666, 0.0016], ["Ga", 0.8289, 0.1597, 0.9955], ["N", 0.1714, 0.6664, 0.0161], ["N", 0.333, 0.9967, 0.0125], ["N", 0.1693, 0.1692, 0.0135], ["N", 0.337, 0.4996, 0.0143], ["N", 0.5023, 0.8376, 0.0126], ["N", 0.5069, 0.3372, 0.0145], ["N", 0.6659, 0.6648, 0.015], ["N", 0.8397, 0.0001, 0.0124], ["N", 0.6632, 0.1593, 0.0114], ["N", 0.8334, 0.4979, 0.0136], ["N", 0.0002, 0.8339, 0.0137], ["N", 0.9998, 0.3308, 0.012], ["Ga", 0.1685, 0.6683, 0.0565], ["Ga", 0.3347, 0.9999, 0.0538], ["Ga", 0.1669, 0.1667, 0.0542], ["Ga", 0.3339, 0.4992, 0.0547], ["Ga", 0.4989, 0.8357, 0.0545], ["Ga", 0.5013, 0.3343, 0.0548], ["Ga", 0.6657, 0.6646, 0.0558], ["Ga", 0.8369, 0.0025, 0.0543], ["Ga", 0.6651, 0.1642, 0.0526], ["Ga", 0.8308, 0.4988, 0.0553], ["Ga", 0.0005, 0.8348, 0.0544], ["Ga", 0.9999, 0.3303, 0.0544], ["N", 0.0, 0.5, 0.0683], ["N", 0.1667, 0.8333, 0.0683], ["N", 0.0, 0.0, 0.0683], ["N", 0.1667, 0.3333, 0.0683], ["N", 0.3333, 0.6667, 0.0683], ["N", 0.3333, 0.1667, 0.0683], ["N", 0.5, 0.5, 0.0683], ["N", 0.6667, 0.8333, 0.0683], ["N", 0.5, 0.0, 0.0683], ["N", 0.6667, 0.3333, 0.0683], ["N", 0.8333, 0.6667, 0.0683], ["N", 0.8333, 0.1667, 0.0683], ["Ga", 0.0, 0.5, 0.1095], ["Ga", 0.1667, 0.8333, 0.1095], ["Ga", 0.0, 0.0, 0.1095], ["Ga", 0.1667, 0.3333, 0.1095], ["Ga", 0.3333, 0.6667, 0.1095], ["Ga", 0.3333, 0.1667, 0.1095], ["Ga", 0.5, 0.5, 0.1095], ["Ga", 0.6667, 0.8333, 0.1095], ["Ga", 0.5, 0.0, 0.1095], ["Ga", 0.6667, 0.3333, 0.1095], ["Ga", 0.8333, 0.6667, 0.1095], ["Ga", 0.8333, 0.1667, 0.1095], ["N", 0.1667, 0.6667, 0.123], ["N", 0.3333, 1.0, 0.123], ["N", 0.1667, 0.1667, 0.123], ["N", 0.3333, 0.5, 0.123], ["N", 0.5, 0.8333, 0.123], ["N", 0.5, 0.3333, 0.123], ["N", 0.6667, 0.6667, 0.123], ["N", 0.8333, 1.0, 0.123], ["N", 0.6667, 0.1667, 0.123], ["N", 0.8333, 0.5, 0.123], ["N", 0.0, 0.8333, 0.123], ["N", 1.0, 0.3333, 0.123], ["Ga", 0.1667, 0.6667, 0.1643], ["Ga", 0.3333, 1.0, 0.1643], ["Ga", 0.1667, 0.1667, 0.1643], ["Ga", 0.3333, 0.5, 0.1643], ["Ga", 0.5, 0.8333, 0.1643], ["Ga", 0.5, 0.3333, 0.1643], ["Ga", 0.6667, 0.6667, 0.1643], ["Ga", 0.8333, 1.0, 0.1643], ["Ga", 0.6667, 0.1667, 0.1643], ["Ga", 0.8333, 0.5, 0.1643], ["Ga", 0.0, 0.8333, 0.1643], ["Ga", 1.0, 0.3333, 0.1643], ["N", 0.0, 0.5, 0.1778], ["N", 0.1667, 0.8333, 0.1778], ["N", 0.0, 0.0, 0.1778], ["N", 0.1667, 0.3333, 0.1778], ["N", 0.3333, 0.6667, 0.1778], ["N", 0.3333, 0.1667, 0.1778], ["N", 0.5, 0.5, 0.1778], ["N", 0.6667, 0.8333, 0.1778], ["N", 0.5, 0.0, 0.1778], ["N", 0.6667, 0.3333, 0.1778], ["N", 0.8333, 0.6667, 0.1778], ["N", 0.8333, 0.1667, 0.1778], ["Ga", 0.0, 0.5, 0.2191], ["Ga", 0.1667, 0.8333, 0.2191], ["Ga", 0.0, 0.0, 0.2191], ["Ga", 0.1667, 0.3333, 0.2191], ["Ga", 0.3333, 0.6667, 0.2191], ["Ga", 0.3333, 0.1667, 0.2191], ["Ga", 0.5, 0.5, 0.2191], ["Ga", 0.6667, 0.8333, 0.2191], ["Ga", 0.5, 0.0, 0.2191], ["Ga", 0.6667, 0.3333, 0.2191], ["Ga", 0.8333, 0.6667, 0.2191], ["Ga", 0.8333, 0.1667, 0.2191], ["N", 0.1667, 0.6667, 0.2326], ["N", 0.3333, 1.0, 0.2326], ["N", 0.1667, 0.1667, 0.2326], ["N", 0.3333, 0.5, 0.2326], ["N", 0.5, 0.8333, 0.2326], ["N", 0.5, 0.3333, 0.2326], ["N", 0.6667, 0.6667, 0.2326], ["N", 0.8333, 1.0, 0.2326], ["N", 0.6667, 0.1667, 0.2326], ["N", 0.8333, 0.5, 0.2326], ["N", 0.0, 0.8333, 0.2326], ["N", 1.0, 0.3333, 0.2326], ["H", 0.3333, 1.0, 0.2541], ["H", 0.1667, 0.1667, 0.2541], ["H", 0.3333, 0.5, 0.2541], ["H", 0.5, 0.8333, 0.2541], ["H", 0.6667, 0.6667, 0.2541], ["H", 0.6667, 0.1667, 0.2541], ["H", 0.8333, 0.5, 0.2541], ["H", 0.0, 0.8333, 0.2541], ["H", 1.0, 0.3333, 0.2541], ["Sr", 0.101, 0.9741, 0.7233], ["N", 0.4695, 0.0932, 0.6863], ["N", 0.723, 0.464, 0.812], ["Hf", 0.3272, 0.4826, 0.8202], ["N", 0.2662, 0.6359, 0.9109], ["Hf", 0.622, 0.0881, 0.8712], ["Sr", 0.4391, 0.7146, 0.8723], ["N", 0.6811, 0.21, 0.9061], ["Hf", 0.5191, 0.1877, 0.933], ["O", 0.2911, 0.1614, 0.854], ["O", 0.3729, 0.2088, 0.9643], ["O", 0.1186, 0.7557, 0.9652], ["Hf", 0.6692, 0.5828, 0.9295], ["O", 0.9114, 0.4493, 0.8671], ["Hf", 0.3305, 0.0379, 0.6542], ["O", 0.5156, 0.5283, 0.9614], ["Hf", 0.9567, 0.7295, 0.879], ["O", 0.4092, 0.9538, 0.8748], ["Hf", 0.7068, 0.0678, 0.7663], ["O", 0.3371, 0.9052, 0.7917], ["Hf", 0.0719, 0.4447, 0.7717], ["N", 0.5038, 0.5891, 0.7945], ["O", 0.6115, 0.2531, 0.8526], ["O", 0.1291, 0.2672, 0.6295], ["O", 0.1967, 0.8606, 0.6313], ["N", 0.0501, 0.0104, 0.9572], ["O", 0.0377, 0.4338, 0.7276], ["Hf", 0.7847, 0.3121, 0.8234], ["O", 0.7716, 0.7794, 0.8152], ["O", 0.8346, 0.7855, 0.9152], ["N", 0.3226, 0.1319, 0.9106], ["O", 0.939, 0.9535, 0.6303], ["O", 0.1551, 0.7949, 0.7391], ["Hf", 0.3922, 0.3285, 0.8811], ["Hf", 0.6704, 0.7609, 0.7738], ["Hf", 0.7591, 0.9558, 0.8317], ["O", 0.9639, 0.5492, 0.7689], ["O", 0.158, 0.036, 0.7766], ["O", 0.2673, 0.3503, 0.9096], ["Hf", 0.246, 0.9883, 0.8791], ["O", 0.9241, 0.73, 0.7098], ["Sr", 0.2947, 0.3281, 0.6682], ["O", 0.0352, 0.9316, 0.8697], ["N", 0.127, 0.8222, 0.9105], ["O", 0.5858, 0.6665, 0.7331], ["Hf", 0.0037, 0.6104, 0.7252], ["Hf", 0.9526, 0.1187, 0.6531], ["N", 0.3, 0.6507, 0.8251], ["Hf", 0.1044, 0.5429, 0.8468], ["Sr", 0.0829, 0.7951, 0.7917], ["Hf", 0.9534, 0.4223, 0.6691], ["O", 0.8165, 0.6683, 0.9637], ["N", 0.7845, 0.4556, 0.7242], ["Hf", 0.6487, 0.5792, 0.8272], ["Hf", 0.9928, 0.8163, 0.9414], ["N", 0.4621, 0.4827, 0.8512], ["N", 0.6224, 0.9111, 0.8016], ["Hf", 0.7166, 0.6036, 0.7167], ["Sr", 0.8932, 0.363, 0.9339], ["O", 0.7303, 0.7531, 0.6882], ["Hf", 0.9683, 0.2214, 0.7196], ["Sr", 0.9826, 0.7758, 0.6597], ["O", 0.2001, 0.3515, 0.9606], ["Sr", 0.0596, 0.1653, 0.8546], ["Sr", 0.4166, 0.1465, 0.7964], ["Hf", 0.6906, 0.8809, 0.7147], ["N", 0.5504, 0.8627, 0.7504], ["O", 0.0641, 0.6133, 0.6843], ["Sr", 0.6356, 0.41, 0.6478], ["O", 0.7802, 0.6435, 0.6296], ["O", 0.5416, 0.6606, 0.9167], ["O", 0.0896, 0.7265, 0.8508], ["N", 0.7914, 0.1167, 0.6333], ["Sr", 0.3736, 0.8531, 0.718], ["O", 0.2651, 0.6022, 0.7641], ["Hf", 0.2732, 0.7905, 0.9351], ["O", 0.9287, 0.2333, 0.764], ["O", 0.3234, 0.6653, 0.9641], ["O", 0.9479, 0.0621, 0.8124], ["O", 0.5564, 0.4227, 0.6943], ["O", 0.6774, 0.1336, 0.7271], ["O", 0.8354, 0.1457, 0.9581], ["O", 0.5011, 0.016, 0.633], ["O", 0.5304, 0.307, 0.7515], ["O", 0.8468, 0.5558, 0.9139], ["O", 0.3869, 0.2076, 0.6305], ["O", 0.5527, 0.8731, 0.6829], ["Sr", 0.3761, 0.4397, 0.7494], ["O", 0.997, 0.4354, 0.8132], ["Hf", 0.7237, 0.4098, 0.8823], ["Hf", 0.407, 0.7772, 0.7888], ["N", 0.9343, 0.4708, 0.6308], ["O", 0.6717, 0.3258, 0.9603], ["O", 0.1744, 0.4103, 0.8543], ["O", 0.187, 0.3368, 0.7908], ["N", 0.8318, 0.0589, 0.6887], ["Hf", 0.7353, 0.4342, 0.7696], ["Hf", 0.0449, 0.1273, 0.7749], ["Hf", 0.3448, 0.5398, 0.9342], ["O", 0.6641, 0.9183, 0.8738], ["O", 0.7574, 0.6021, 0.8651], ["O", 0.4762, 0.5142, 0.6323], ["N", 0.6945, 0.2304, 0.7862], ["N", 0.7898, 0.1494, 0.8442], ["N", 0.4542, 0.9812, 0.9521], ["Hf", 0.646, 0.0745, 0.6683], ["O", 0.1737, 0.0445, 0.6731], ["N", 0.561, 0.392, 0.9082], ["Sr", 0.6441, 0.7587, 0.6466], ["O", 0.7429, 0.293, 0.6762], ["Hf", 0.2211, 0.1889, 0.9402], ["Sr", 0.727, 0.936, 0.9243], ["Hf", 0.606, 0.2691, 0.7141], ["N", 0.1344, 0.2175, 0.7319], ["N", 0.8404, 0.9714, 0.75], ["O", 0.7573, 0.6336, 0.7613], ["O", 0.0509, 0.3122, 0.6776]]}, "definitions": "The barrier for holes is the channel's valence edge less the insulator's, and that for electrons is the insulator's conduction edge less the channel's. By our own rule, the glass's valence edge passes over one filled level for every 20 anions, which in oxides usually puts it 0.2 to 0.7 eV under the highest, and with nitrogen can put it further. Its conduction edge passes over up to as many empty levels that are spread over fewer than ten atoms.", "run_times": ["r²SCAN and HSE06 on the channel's crystal (4 atoms): 11 s on 16 vCPUs (Intel Xeon).", "melt, quench and vibrations of the glass with PET-MAD, 6 runs (99 atoms): 633 to 1,628 s each on 4 vCPUs (AMD EPYC, Intel Xeon).", "r²SCAN relaxation of the glass in the DFT code, 6 runs (99 atoms): 252 to 571 s each on 16 vCPUs (Intel Xeon).", "levels of the glass in the DFT code, once with HSE06 and twice with dielectric-dependent PBE0, 6 runs (99 atoms): 800 to 1,305 s each on 16 vCPUs (Intel Xeon).", "melt and quench of the insulator on the channel with PET-MAD, 10 runs (285 atoms): 949 to 1,520 s each on 16 vCPUs (AMD EPYC).", "r²SCAN relaxation of the stack in the DFT code, 10 runs (375 atoms): 633 to 1,257 s each on 16 vCPUs (Intel Xeon)."]}